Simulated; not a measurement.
{"formula": "CsCrUS4", "space_group": "P-1", "property": "refractive index and optical absorption", "method": {"name": "r²SCAN+rVV10 by independent particles, moved to HSE06's gap, without excitons, local fields, phonons or spin–orbit coupling", "program": "dft", "known_error": "We have no test on magnets, and in our tests on 54 other crystals with direct gaps over 1.2 eV, it missed the refractive index measured below the gap by 3% on average."}, "notes": ["Spin–orbit coupling, which is left out, splits a partly filled f shell, and may change the gap and this spectrum markedly.", "HSE06 can open a false gap in a magnetic chalcogenide, pnictide or intermetallic compound of V, Cr, Fe, Co or Ni that is really a metal, or make a real gap far too wide: in one of our tests three times the measured one.", "The onsets share the error of HSE06's gap. We have no test on such magnets, and in our tests on four magnetic dioxides of actinides HSE06 missed the measured gap by 0.3 eV on average.", "Coordinates of k are in the reciprocal axes of the conventional cell.", "The remaining notes are on the crystal's structure and ground state.", "A partly filled 5f shell has several states in r²SCAN, and a calculation can end in one that is up to 0.1 eV per atom above the lowest, with another gap and another ranking of the magnetic orders. An order of the 5f electrons can distort a crystal far more here than it really does: in our tests it strained a cubic one by 3.5%.", "The ground state's moments on uranium are the spins alone, without the orbital moments that spin–orbit coupling brings. The real moments on uranium, and their order, may be quite different, or they may vanish.", "r²SCAN puts the filled 5f levels of uranium too high and the empty ones too low, so the real gap may be much wider than r²SCAN's.", "r²SCAN+rVV10 can choose the wrong magnetic order, or give one to a crystal that really has none."], "caution": "Some of these results are doubtful; see the notes after them.", "values": {"refractive_index_at_long_wavelengths": 2.63, "electronic_permittivity": 6.92, "refractive_index_at_589_nm": 2.78, "refractive_index_at_589_nm_by_polarisation": {"at 44° from a": 1.88, "nearly perpendicular to the ab plane": 2.64, "at 34° from b": 3.66}, "birefringence_at_long_wavelengths": 0.611, "birefringence_at_589_nm": 1.785, "abbe_number": null, "onset_of_direct_absorption_at_1_per_μm_eV": 1.76, "onset_above_band_gap_eV": 0.16, "onset_of_direct_absorption_at_10_per_μm_eV": 1.8, "direct_absorption_at_589_nm_per_μm": 21, "efficiency_of_an_ideal_solar_cell_0.5_μm_thick_by_direct_absorption_percent": 24.8}, "structure": {"cell": {"a": 6.596, "b": 6.659, "c": 9.334, "alpha": 70.88, "beta": 88.08, "gamma": 79.87}, "sites": [["Cs", "2i", 0.2443, 0.258, 0.4481], ["Cr", "2i", 0.2874, 0.7596, 0.8432], ["U", "2i", 0.2023, 0.2313, 0.9512], ["S", "2i", 0.0027, 0.0171, 0.8014], ["S", "2i", 0.2231, 0.5432, 0.0749], ["S", "2i", 0.2627, 0.5508, 0.7003], ["S", "2i", 0.4997, 0.001, 0.1826]], "relaxed_in": "r²SCAN+rVV10", "starting_structure": "a calculated one from the Alexandria database"}, "ground_state": {"method": "r²SCAN+rVV10", "program": "dft", "energy_above_hull_meV_per_atom": 107, "magnetic_order": "ferromagnetic", "kind_of_order_is_decided_in_this_method": false}, "notes_on_the_results": {"notes": ["Every transition is moved up by 1.34 eV, which makes the least direct gap 1.76 eV, as in HSE06. The band gap in HSE06 is 1.60 eV, and without phonons nothing is absorbed between the two.", "The transition across r²SCAN+rVV10's least direct gap, at a point near k = (0.21, 0.35, 0.65), is weak: its Kane energy 2|p|²/m is 0.09 eV, as a mean over polarisations. No transition at that point up to 3.0 eV higher has a mean Kane energy of 1 eV. But absorption is strong just above that gap, so the transition across the least direct gap doesn't describe the edge.", "Some polarisation reaches 1 per μm at 1.76 eV, and at 1.84 eV all of them do, a spread of 0.08 eV. The first polarisation lies at 7° from b and the last perpendicular to the ab plane, 89° apart.", "Up to 9 eV, the mean ε₂, smoothed by 0.1 eV, has peaks of 7.7 at 1.9 eV and 5.4 at 5.4 eV.", "Light of 589 nm lies above the direct gap, so the index there is the real part of a complex one, which we haven't tested and which can change fast with the wavelength. The mean index doesn't rise from 656 nm to 486, where it is 3.63 and 2.38, so it has no Abbe number.", "Sunlight (AM1.5G) offers 25.5 mA/cm² above the band gap of 1.60 eV, of which a film 500 nm thick on a mirror, with no reflection at its front, absorbs 20.8 by direct transitions. With only the radiative loss of a perfect absorber with that gap, a film's efficiency would be 24.8%. That is as uncertain as the absorption near the edge.", "The shift exceeds the gap that it corrects, so the strength of the absorption near the edge is uncertain. Where that absorption is strong, the index is uncertain too, even at long wavelengths. In a magnet one shift for all transitions is crude, and those within an ion's own shell, which colour many such crystals, are missing. With uranium, spin–orbit coupling could lower the edge by anything from almost nothing to about 1.2 eV, and no value from this spectrum is corrected for that. If p, d or f levels of uranium form a band edge, spin–orbit coupling mixes them, which can brighten a weak or forbidden transition, though not one that parity forbids, and can shrink the spread between polarisations. r²SCAN+rVV10 misplaces the f levels of uranium, so the transitions from or to them are unreliable.", "The remaining notes are on the crystal's structure and ground state.", "The crystal's relaxation began in space group P2_1/m with 14 atoms in the primitive cell, and didn't keep that symmetry.", "The magnetic order is undecided, since an order that lay near or below parallel spins in rougher runs has no final run on this structure."]}, "run_times": {"this_property": ["HSE06 single point with band energies, 2 runs (14 atoms, 24 k-points, bands at 8 k-points, spin-polarised): 17 to 27 min each on 16 vCPUs (Intel Xeon).", "PBEsol+U single point, 2 runs (14 atoms, 12 k-points, spin-polarised): 23 to 77 s each on 4 vCPUs (Intel Xeon).", "PBEsol+U search for the lowest filling of the orbitals (14 atoms, 12 k-points, spin-polarised, light settings): 78 s on 4 vCPUs (Intel Xeon).", "r²SCAN+rVV10 single point with independent-particle optics, 2 runs (14 atoms, 120 k-points, spin-polarised): 14 min (1 k-point for the optics, 53 empty bands) and 38 min (103 empty bands, k·p interpolation between the k-points) on 16 vCPUs (Intel Xeon).", "Together these used 26 vCPU-hours."]}}